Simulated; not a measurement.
{"formula": "BaCuSeF", "space_group": "P4/nmm", "property": "relaxed structure and ground state", "method": {"name": "LAK", "program": "VASP 6.6.1", "in_general": "The crystal is relaxed with density functional theory in VASP, a plane-wave PAW code, using LAK, a meta-GGA functional, with spin. DFT starts from a learned potential's guess (PET-MAD or PET-OMat) where that lies near the starting structure, and from the starting structure too where the guess goes far. A few collinear magnetic orders are tried wherever a moment survives, and the relaxation keeps the starting symmetry unless such an order lowers it. All this is at 0 K, for perfectly ordered crystals, without zero-point energy, spin–orbit coupling, a Hubbard U or long-range dispersion forces. VASP gives the energies, forces and stresses, and our own optimiser moves the atoms and the cell, with the stress corrected for the finite cutoff."}, "values": {"volume_Å3_per_atom": 21.31, "density_g_per_cm3": 5.82, "formation_energy_eV_per_atom": -2.273, "band_gap_eV": 1.9, "least_direct_gap_eV": 1.9, "magnetic_order": "none"}, "structure": {"origin_choice": 2, "cell": {"a": 4.274, "c": 9.334}, "sites": [["Ba", "2c", 0.25, 0.25, 0.3314], ["Cu", "2a", 0.75, 0.25, 0], ["Se", "2c", 0.25, 0.25, 0.8466], ["F", "2b", 0.75, 0.25, 0.5]], "relaxed_in": "LAK", "starting_structure": "a calculated one from the Materials Project", "before_relaxation": {"space_group": "P4/nmm", "origin_choice": 2, "cell": {"a": 4.264, "c": 9.247}, "sites": [["Ba", "2c", 0.25, 0.25, 0.3276], ["Cu", "2a", 0.75, 0.25, 0], ["Se", "2c", 0.25, 0.25, 0.8488], ["F", "2b", 0.75, 0.25, 0.5]]}}, "notes_on_the_results": {"notes": ["Relaxed BaCuSeF: space group P4/nmm, 8 atoms in the primitive cell, 21.31 Å³ per atom, 5.82 g/cm³", "Neighbours: Ba has 4 F at 2.65 Å and 4 Se at 3.45 Å [BaF₄Se₄ square antiprism]. Cu has 4 Se at 2.57 Å and 4 Cu at 3.02 Å [CuSe₄ tetrahedron]. Se has 4 Cu at 2.57 Å and 4 Ba at 3.45 Å. F has 4 Ba at 2.65 Å. The shortest Ba–Cu distance is 3.76 Å.", "Formation energy: −2.273 eV per atom, from bcc Ba (space group Im-3m), fcc Cu (space group Fm-3m), trigonal Se (space group P3_121) and F₂ molecules.", "Magnetism: no moments survive from a start with parallel spins.", "Band gap (LAK): 1.90 eV, direct, at Γ."]}, "run_times": {"this_calculation": ["VASP, LAK single point, 2 runs (8 atoms): 2.2 min (32 k-points, spin-polarised, light settings) and 2.9 min (128 k-points) on 4 vCPUs (AMD EPYC).", "The learned potential PET-OMat, finite-difference Hessian to precondition DFT's relaxation (8 atoms): 9 s on 4 vCPUs (AMD EPYC).", "VASP, LAK relaxation (8 atoms, 32 k-points, 4 steps): 5.4 min on 4 vCPUs (AMD EPYC).", "VASP, LAK single point with band energies (8 atoms, 64 k-points, bands at 61 k-points): 6.4 min on 4 vCPUs (AMD EPYC).", "Together these used 68 vCPU-minutes."]}}